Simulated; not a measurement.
{"formula": "Cu2HgSnSe4", "space_group": "I-42m", "property": "Seebeck coefficient against doping and temperature", "of": {"carriers": "holes"}, "method": {"name": "Boltzmann equation at a constant relaxation time, on r²SCAN's bands with spin–orbit coupling", "program": "The DFT code and BoltzTraP2 26.3.1", "known_error": "In our tests on six undoped semimetals at 300 K, it had the wrong sign in four, and missed the measured coefficients by 9 to 177 μV/K. In our tests on 18 doped crystals with gaps under 1 eV in r²SCAN, it missed 76 measured coefficients by 24 μV/K in the median, and nine in ten by under 100."}, "notes": ["BoltzTraP2 interpolated the bands from 158 k-points that symmetry leaves distinct, and misses further points near the edges by about 1 meV.", "The undoped values hang on the gap, and the coefficient above all on the assumption that electrons and holes have the same relaxation time.", "Each mass is that of one parabolic band with as many holes and the same conductivity or Seebeck coefficient. Those are of the holes alone, and count the undoped crystal's own among them.", "The values without an axis are for grains of all orientations side by side.", "While one sign of carrier conducts, the coefficient depends on how the relaxation time changes with energy, and not on its length. The second set of values has scattering in proportion to the density of states, which in doped crystals missed measurements by more, nearly always falling short, and sometimes had the wrong sign.", "Doping only moves the Fermi level in the static crystal's bands, which is crude at 10²¹ per cm³. Phonon drag and polarons are left out, and whether the crystal can be so doped or so heated isn't calculated.", "The remaining notes are on the crystal's structure and ground state.", "r²SCAN puts Cu's and Ag's filled d levels too high, so such a compound's gap is typically 0.6 to 1.1 eV too narrow, and can close."], "caution": "Some of these results are doubtful; see the notes after them.", "values": {"net_doping_per_cm3": [1e+18, 1e+19, 1e+20, 1e+21], "seebeck_coefficient_microvolt_per_K": {"300 K": [-50, 69, 157, 60], "600 K": [-70, -32, 187, 110], "900 K": [-71, -56, 98, 145]}, "seebeck_coefficient_with_scattering_by_density_of_states_microvolt_per_K": {"300 K": [-84, -118, -37, 33], "600 K": [-57, -68, -112, 41], "900 K": [-56, -59, -85, -1]}, "seebeck_coefficient_by_axis_microvolt_per_K": {"a": {"300 K": [-47, 73, 158, 63], "600 K": [-71, -31, 192, 114], "900 K": [-71, -56, 103, 150]}, "c": {"300 K": [-53, 60, 156, 55], "600 K": [-68, -33, 177, 101], "900 K": [-71, -57, 87, 134]}}, "conductivity_over_relaxation_time_1e18_per_ohm_m_s": {"300 K": [0.81, 0.75, 3.2, 30], "600 K": [2.7, 2.5, 3.7, 29], "900 K": [5.8, 5.6, 5.5, 28]}, "conductivity_over_relaxation_time_by_axis_1e18_per_ohm_m_s": {"a": {"300 K": [0.77, 0.72, 3.1, 31], "600 K": [2.6, 2.4, 3.7, 30], "900 K": [5.8, 5.6, 5.6, 29]}, "c": {"300 K": [0.9, 0.81, 3.3, 29], "600 K": [2.8, 2.6, 3.7, 27], "900 K": [5.8, 5.6, 5.4, 25]}}, "undoped_seebeck_coefficient_microvolt_per_K": {"300 K": -60, "600 K": -75, "900 K": -73}, "undoped_seebeck_coefficient_with_scattering_by_density_of_states_microvolt_per_K": {"300 K": -79, "600 K": -56, "900 K": -56}, "undoped_seebeck_coefficient_by_axis_microvolt_per_K": {"a": {"300 K": -58, "600 K": -76, "900 K": -73}, "c": {"300 K": -62, "600 K": -72, "900 K": -72}}, "undoped_conductivity_over_relaxation_time_1e18_per_ohm_m_s": {"300 K": 0.85, "600 K": 2.7, "900 K": 5.9}, "undoped_conductivity_over_relaxation_time_by_axis_1e18_per_ohm_m_s": {"a": {"300 K": 0.81, "600 K": 2.6, "900 K": 5.9}, "c": {"300 K": 0.94, "600 K": 2.8, "900 K": 5.8}}, "undoped_carriers_of_each_sign_per_cm3": {"300 K": 3.8e+18, "600 K": 1.6e+19, "900 K": 4.1e+19}, "fermi_level_below_the_valence_band_top_eV": {"300 K": [-0.05, -0.02, 0.06, 0.22], "600 K": [-0.09, -0.08, 0.01, 0.21], "900 K": [-0.13, -0.12, -0.04, 0.18]}, "conductivity_mass_in_electron_masses": {"300 K": [0.86, 0.87, 0.89, 0.93], "600 K": [0.91, 0.91, 0.92, 0.96], "900 K": [0.96, 0.96, 0.97, 1.0]}, "seebeck_mass_in_electron_masses": {"300 K": [1.2, 1.3, 1.5, 2.1], "600 K": [1.7, 1.7, 1.8, 2.0], "900 K": [1.9, 1.9, 1.9, 2.0]}, "highest_power_factor_over_relaxation_time_1e10_W_per_m_K2_s": {"300 K": 12, "600 K": 36, "900 K": 58}, "doping_at_that_power_factor_per_cm3": {"300 K": 5e+20, "600 K": 9e+20, "900 K": 1e+21}, "seebeck_coefficient_at_that_power_factor_microvolt_per_K": {"300 K": 87, "600 K": 119, "900 K": 145}, "with_a_coefficient_of_at_least_100_microvolt_per_K": {"highest_power_factor_over_relaxation_time_1e10_W_per_m_K2_s": {"300 K": 12}, "doping_at_that_power_factor_per_cm3": {"300 K": 4e+20}, "seebeck_coefficient_at_that_power_factor_microvolt_per_K": {"300 K": 101}}, "gap_of_these_bands_eV": 0.0}, "structure": {"cell": {"a": 5.865, "c": 11.481}, "sites": [["Cu", "4d", 0, 0.5, 0.25], ["Hg", "2a", 0, 0, 0], ["Sn", "2b", 0, 0, 0.5], ["Se", "8i", 0.2426, 0.2426, 0.3582]], "relaxed_in": "r²SCAN", "starting_structure": "a measured one from the Crystallography Open Database"}, "ground_state": {"method": "r²SCAN", "program": "dft", "energy_above_hull_meV_per_atom": 0, "magnetic_order": "none"}, "notes_on_the_results": {"notes": ["The undoped crystal's own electrons and holes change the coefficient by 10 μV/K or more up to 10¹⁹ per cm³ at 300 K, up to 10²⁰ at 600 K and up to 10²⁰ at 900 K, and the second set's often at heavier doping and lower temperature too. Those values, of which some even have their sign reversed, hang on the gap, and on giving electrons and holes the same relaxation time. r²SCAN can close a real gap.", "The bands have next to no gap or overlap, against a gap or overlap of under 0.05 eV without spin–orbit coupling. A narrow gap or an overlap can change much with the method, and these results with it.", "Within 0.3 eV of their top, the valence bands have maxima at Γ (one valley) and at a point near k = (0.07, 0, 0.01) (one valley, with one spin, 0.10 eV lower). Here k is in the reciprocal axes of the conventional cell. Valleys with a barrier of under 15 meV between them count as one. Where the coupling parts the spins, a valley that is named for a point may lie beside it.", "If the real crystal has a gap, even HSE06 may leave it too narrow or closed, since the structure was relaxed without one, which can move the bonds that set it.", "The highest power factor is sought among the dopings of 10¹⁷ to 10²¹ per cm³ that give the coefficient the carriers' own sign, and leave the Fermi level within 0.5 eV of the gap. At 900 K it is still rising at one of those limits. At 300 K its coefficient is under 100 μV/K in size, so the carriers' own conduction of heat would leave a poor thermoelectric."]}, "run_times": {"this_property": ["r²SCAN+SOC single point with band energies, 4 runs (8 atoms, 245 k-points): from 73 s (bands at 12 k-points) to 2.1 min (bands at 63 k-points) on 16 vCPUs (AMD EPYC), summing to 6.1 min.", "BoltzTraP2, band interpolation and Boltzmann transport (8 atoms, 12 bands, 158 irreducible k-points): 9 s on 4 vCPUs (Intel Xeon).", "BoltzTraP2, band interpolation and search for valleys (8 atoms, 12 bands, 158 irreducible k-points): 10 s on 4 vCPUs (Intel Xeon).", "Together these used 98 vCPU-minutes."]}}